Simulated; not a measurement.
{"film": "amorphous InGaZnO₄", "defect": "one added H", "method": "Plane-wave PAW DFT in VASP 6.6.1, with the potentials In_d, Ga_d_GW, Zn, O and H, at 450 eV, in a periodic amorphous cell of about 72 metal atoms, made self-consistent at the one k-point (¼, ¼, ¼). Each run begins with a rough one in PBEsol, which in a charged cell gives a BRMIX warning, as it starts from neutral atoms. Every run is a single point at a structure that r²SCAN relaxed in our DFT code, in a cell that a learned potential had quenched. A defect's structure is a minimum from a search about one site. It needn't be the lowest there, nor its charge the stable one. The cell has one defect for about 100 O, and a uniform background cancels any charge. Its O are matched to the perfect film's by the least movement, which also names any vacant site, and a distance from the defect is from the nearest of that site and its H. r²SCAN and LAK are meta-GGAs, and HSE06 is a screened hybrid. A quadrupole coupling, as NMR sees it, is C_Q = eQV_zz/h, where V_zz is the largest principal value in size of the electric field gradient at the nucleus, with the atoms at rest and no spin. η is that tensor's asymmetry, from 0 to 1, and near 1 the sign of C_Q means little. Q is 2.85783 for ²H, −25.58 for ¹⁷O, 772 for ¹¹⁵In, 107 for ⁷¹Ga and 122 for ⁶⁷Zn, in mb (Pyykkö, Mol. Phys. 116, 1328, 2018), the last good to 8%. The cores are frozen, so their polarisation is left out. The atoms described are any H, any hydroxyl's O, the nearest metal to any H on metal and, where electrons are trapped, the nearby metal or pair of metals whose spheres gain most s electrons in r²SCAN. Beside an H, those must also match the metals that hold the electrons in our DFT code. If that leaves no O or no metal, the most changed one is added, which is that within 4 Å whose 1s level the defect moves most, up or down. In, Ga and Zn count as bonded to O within 2.65, 2.35 and 2.5 Å, and to H within 2.45, 2.2 and 2.25, and H to O within 1.3.", "film's_making": "The film is modelled by 8 cubic, periodic and stoichiometric cells of 168 atoms, with no surface and no hydrogen of their own. A learned potential cooled each from a melt, at 10 K/ps from 1,900 to 700 K, at no pressure. r²SCAN relaxed the cells to zero pressure, though a cube keeps a shear stress of about 1 GPa, and aged them: it put a vacancy (neutral, and +2) or a proton at each O, or a hydride beside each metal atom, relaxed, undid that and relaxed again, and kept any form that was over 0.04 eV lower with no O–O or metal–metal bond. A wider search can still find lower ones. A sputtered or ALD film isn't made so, and its structure may differ.", "known_errors": "Against PySCF's r²SCAN with all electrons in 11 small molecules, the gradients at In, Ga and Zn were on average 10 to 12% too small with the usual potentials, and 2 to 4% with semicore ones, which free the next s and p shells. With either they were about 4% too small at O, and 3% too large at H. In four cells of amorphous InGaZnO₄, semicore potentials raised In's by 10%, Ga's by 9% and Zn's by 4%. No value here is corrected for that. In five defects' cells with the usual potentials, a cutoff of 600 eV or four k-points moved an element's in r²SCAN by under 1% on average. No larger cell was tried, and no second code has repeated a film.", "lab_check": "Against seven measured couplings of Zn, Ga and O in crystalline oxides and hydroxides, r²SCAN's median miss was 20%, which misses our bar of 15%, LAK's 20% and HSE06's 18%. r²SCAN's were 20 to 26% too small at three Ga, 43% at the one Zn, and up to 17% too large at three O. With semicore potentials, which we tried afterwards, its median miss was 18%. We found none at In or H, or in a film.", "series": "Quadrupole couplings: added H atoms in amorphous InGaZnO₄", "cell": {"name": "cell 8, site 126", "atoms_with_no_defect": "In24 Ga24 Zn24 O96", "side_Å": 12.92, "film's_density_g/cm³": 5.84}, "charge": "+1", "hydrogen_is": "a hydroxyl", "atoms_within_4_Å_of_the_defect_or_described_below,_by_their_numbers_in_this_cell,_xyz_in_Å": "H 168: 0.00 0.00 0.00; O 99: 0.09 -0.44 0.86; O 126: 0.53 -0.65 -2.01; Ga 24: 0.03 0.85 2.32; O 137: -2.18 -0.73 -0.95; In 1: -1.38 -2.11 0.63; O 100: 1.96 1.64 -0.53; In 13: 2.03 -1.87 -0.05; Zn 61: -1.21 0.37 -2.46; Ga 37: 1.57 0.91 -2.18; O 151: -0.60 2.44 1.54; O 166: -0.06 1.89 -2.34; O 97: 0.41 -3.05 -0.18; O 167: -2.67 0.71 1.72; Ga 35: -3.24 0.42 -0.02; In 6: 0.73 3.22 0.05; O 119: 1.87 1.20 2.60; O 129: 3.41 -0.60 -0.91; O 124: -0.06 -0.50 3.60; O 76: 2.74 -1.37 1.99; Ga 43: 0.71 -2.06 -3.20; O 134: -3.16 2.21 -0.50; In 22: 3.76 1.04 0.44", "about_this_form": ["A wider search in r²SCAN has since found a lower form at this site and charge."], "nuclei": [{"nucleus": "²H of atom 168", "is": "a hydroxyl's H", "neighbours_(and_how_many_O_each_metal_has)": "nearest O at 0.969 and 2.18 Å; its O has Ga at 1.95 Å (4 O), In at 2.24 Å (6 O), In at 2.57 Å (5 O)", "C_Q_MHz": {"r²SCAN": 0.289, "LAK": 0.289, "HSE06": 0.291}, "η": {"r²SCAN": 0.03, "LAK": 0.03, "HSE06": 0.03}}, {"nucleus": "¹⁷O of atom 99", "is": "a hydroxyl's O", "neighbours_(and_how_many_O_each_metal_has)": "Ga at 1.95 Å (4 O), In at 2.24 Å (6 O), In at 2.57 Å (5 O); H at 0.969 Å", "from_the_defect_Å": 0.97, "in_the_perfect_film": "Ga at 1.83 Å (4 O), In at 2.11 Å (6 O), In at 2.18 Å (5 O)", "moved_from_there_Å": 0.12, "in_the_perfect_film_in_r²SCAN": {"C_Q_MHz": 5.67, "η": 0.31}, "C_Q_MHz": {"r²SCAN": -5.74, "LAK": -6.05, "HSE06": -5.71}, "η": {"r²SCAN": 0.66, "LAK": 0.57, "HSE06": 0.69}}, {"nucleus": "⁷¹Ga of atom 24", "is": "the most changed metal within 4 Å", "neighbours": "O at 1.87, 1.88, 1.90 and 1.95 Å; nearest metal In at 3.01 Å", "from_the_defect_Å": 2.47, "in_the_perfect_film": "O at 1.83, 1.91, 1.91 and 1.93 Å; nearest metal In at 3.00 Å", "moved_from_there_Å": 0.21, "in_the_perfect_film_in_r²SCAN": {"C_Q_MHz": 21.8, "η": 0.35}, "C_Q_MHz": {"r²SCAN": -23.9, "LAK": -24.3, "HSE06": -25.2}, "η": {"r²SCAN": 0.61, "LAK": 0.6, "HSE06": 0.6}}], "other_atoms_within_4_Å": {"columns": "the atom (and its neighbours), its distance from the defect in Å, C_Q in MHz in the perfect film in r²SCAN, the same here in r²SCAN, LAK and HSE06, and η here in r²SCAN", "rows": ["O 126 (Ga2Zn) 2.18 -3.44 -3.11 -2.97 -3.21 0.54", "O 137 (In2GaZn) 2.49 -3.13 2.95 2.71 3.12 0.91", "In 1 (6 O) 2.60 -148 162 160 170 0.73", "O 100 (In2Ga) 2.61 5.41 5.22 4.81 5.49 0.29", "In 13 (5 O) 2.76 -294 -392 -390 -415 0.39", "Zn 61 (4 O) 2.76 -23.1 -27.8 -28.0 -29.4 0.75", "Ga 37 (4 O) 2.84 20.4 18.8 19.0 19.5 0.97", "O 151 (In3Ga) 2.95 3.92 -4.08 -4.02 -4.12 0.96", "O 166 (InGaZn) 3.02 3.99 4.33 4.00 4.51 0.10", "O 97 (In2Ga) 3.08 -5.01 -5.06 -4.76 -5.29 0.94", "O 167 (InGa2) 3.26 -3.53 -3.54 -3.45 -3.60 0.83", "Ga 35 (4 O) 3.27 -14.3 -12.9 -12.9 -13.4 0.26", "In 6 (5 O) 3.30 256 226 225 236 0.07", "O 119 (InGa2) 3.42 -4.01 -3.72 -3.57 3.88 0.99", "O 129 (In3) 3.58 5.08 5.15 4.82 5.44 0.09", "O 124 (InGa2) 3.63 -4.28 -4.47 -4.22 -4.62 0.69", "O 76 (In2Ga) 3.65 4.86 5.05 4.71 5.30 0.30", "Ga 43 (4 O) 3.87 -12.1 -13.4 -13.5 -14.1 0.61", "O 134 (InGa2) 3.89 4.94 4.93 4.58 5.17 0.51", "In 22 (5 O) 3.93 438 443 438 463 0.23"]}, "run_times": ["r²SCAN ground state, with core levels and field gradients, in VASP, 2 runs (168 to 169 atoms): 492 to 555 s each on 16 vCPUs (AMD EPYC, Intel Xeon).", "LAK ground state, with core levels and field gradients, in VASP (169 atoms): 936 s on 16 vCPUs (AMD EPYC).", "HSE06 ground state, with core levels and field gradients, in VASP (169 atoms): 2,256 s on 16 vCPUs (Intel Xeon)."]}